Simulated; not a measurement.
{"material": "amorphous SiO₂/largely crystalline HfO₂ with an oxide layer of 75% Ag and 25% Ti", "family": "dipole layers between amorphous silica and largely crystalline hafnia", "design": {"dopant": "Ag", "codopant": "Ti", "share": 25}, "added_cations_1e14_per_cm2": {"Ag": 5.44, "Ti": 1.81}, "method": "Learned potentials made this structure. NEP89 quenched the two films, and PET-MAD relaxed them, and then, with every mass set to 25 u, melted the middle of the stack at 5000 K, held it at 3200 K for 4.5 ps, cooled it to 1400 K in 9 ps and then to 100 K, and relaxed it. r²SCAN at 500 eV (PAW, Γ point, dipole correction) then relaxed it for up to 12 steps, towards 0.12 eV/Å. Atoms tagged 0 stayed where the potentials put them, and those tagged 2 moved as one body. The undoped stacks' and crystalline oxides' values were calculated beforehand in the DFT code, with the same PAW files. A threshold shift is the vacuum step of a blank, which is the same stack with a layer of HfO₂, less this stack's.", "check_against_measurements": "This method missed its check: for six elements, differences between mean shifts were 0.32 V off, where 0.25 was allowed and predicting no change gives 0.44. That supports a large change's direction, and not its size. The other quantities are unchecked. No measured shift was compared for Ag. Measured with Ti alone, in other stacks: about +0.25 V for 1 nm of its oxide (Maeng et al., Applied Physics Letters 96, 082905, 2010).", "limits": "There is no silicon channel, gate metal or fixed charge, and the layer was put at the interface by hand. The potentials have no explicit long-range electrostatics. PET-MAD's energies favour large dipoles more than r²SCAN's do, so it probably exaggerates differences between layers. The slab's free faces can set its gap. The melt's height is fixed by an assumed volume for each oxide, which the added thickness mostly repeats.", "note": "This is one small glass. Its step scatters from glass to glass by 0.6 to 1.2 V, depending on the layer, so only the mean of many is a prediction. A state's shares are as the DFT code divides it among the atoms, and another division would give other shares.", "zero_of_the_shifts": "The blank only adds HfO₂ to HfO₂, which should shift nothing, yet its vacuum step lies 0.26 ± 0.05 V from that of the stack with no layer, for an unknown cause. So the zero of these shifts is unsure by about that much, and those from the blank were mostly more negative than the measured ones.", "threshold_shift_of_all_cells_V": {"mean": -0.882, "standard_error": 0.079, "cells": 122, "mean_from_the_stack_with_no_layer": -0.603}, "r2SCAN": {"vacuum_step_hafnia_less_silica_eV": -1.714, "slab_gap_eV": 2.259, "highest_filled_state_shares": {"O": 0.39, "Si": 0.01, "Hf": 0.01, "Ag": 0.58, "Ti": 0.01}, "lowest_empty_state_shares": {"O": 0.33, "Si": 0.01, "Hf": 0.05, "Ag": 0.58, "Ti": 0.03}, "threshold_shift_V": 0.096, "largest_force_left_eV_per_angstrom": 0.107, "dopants": {"Ag": {"effective_coordination_number": 2.57, "oxygen_bond_angstrom": 2.26, "share_of_its_oxygens_on_Si": 0.4, "share_of_its_oxygens_on_Hf": 0.73}, "Ti": {"effective_coordination_number": 4.0, "oxygen_bond_angstrom": 1.844, "share_of_its_oxygens_on_Si": 0.56, "share_of_its_oxygens_on_Hf": 0.44}}, "Si_O_Si_bridges": 42, "oxygens_on_one_Si": 12, "O_O_bonds": 0}, "structure_from_the_learned_potentials": {"cell_angstrom": [10.5, 10.5, 29.0], "elements": "O O O O Si O Si O O O O O Si O O Si Si Si O Si Si O O O Si O Si O O Si O O O Si O O O O O Si Si O O Si O O O O O Si Si O O O O O O Si Si O Si O O O Si Si O O Si O O Si O O Hf Hf O O O O O O O O O Hf Hf O Hf O Hf Hf Hf Hf O O Hf O Hf O O O O O O O O Hf Hf O Hf Hf Hf O O O Hf O O O O O O Hf O Hf O O O O O O Hf Hf O O O Hf O O O O Hf Hf Ag Ti Ag O Ag O Ti Ag O Ag O O O Ag O", "tags": "101100001101111010111001000011101101111100010001011101000000111001010010112112121122211212111222212212111212222211222221211211111212212111122212111111111111111", "positions_angstrom": [[3.263, 8.392, 10.197], [8.443, 6.073, 8.014], [7.688, 4.471, 10.237], [6.356, 2.388, 13.444], [9.724, 2.888, 8.495], [2.887, 0.908, 8.199], [4.263, 3.494, 7.167], [10.034, 6.24, 6.004], [0.766, 9.171, 10.317], [2.599, 10.414, 11.732], [4.219, 4.968, 6.5], [0.27, 6.268, 13.206], [3.475, 1.814, 9.431], [5.468, 6.741, 10.373], [2.8, 6.457, 14.167], [7.697, 0.242, 6.025], [2.123, 1.426, 11.995], [8.454, 5.959, 6.38], [8.421, 5.246, 13.133], [4.366, 6.845, 14.411], [4.932, 5.805, 11.641], [3.634, 6.554, 8.362], [2.22, 6.694, 6.198], [8.623, 2.467, 12.356], [1.938, 1.7, 7.113], [7.77, 4.581, 5.79], [6.352, 8.117, 6.284], [4.83, 7.526, 6.14], [9.417, 6.272, 10.778], [5.928, 0.527, 10.767], [10.483, 4.068, 11.75], [3.028, 2.708, 6.411], [8.914, 8.799, 9.164], [8.826, 5.398, 9.495], [8.655, 2.882, 7.307], [9.54, 2.072, 9.913], [7.141, 10.469, 14.588], [2.792, 1.913, 13.348], [2.494, 2.25, 10.644], [9.946, 2.554, 11.432], [7.491, 9.409, 8.668], [9.236, 10.458, 5.581], [0.541, 7.594, 8.098], [2.13, 9.008, 11.168], [6.641, 9.567, 5.552], [3.904, 3.24, 8.759], [10.012, 4.357, 9.13], [6.741, 9.866, 10.016], [6.643, 8.289, 7.867], [3.896, 6.94, 9.887], [9.769, 5.475, 12.2], [5.726, 0.14, 12.322], [7.672, 0.173, 7.659], [1.816, 8.15, 12.468], [0.144, 10.117, 7.866], [0.609, 8.67, 5.697], [5.844, 3.1, 6.996], [0.024, 8.908, 8.946], [0.727, 7.261, 6.498], [7.322, 1.73, 5.472], [1.448, 7.25, 13.734], [0.48, 1.466, 12.068], [3.375, 5.883, 11.056], [1.306, 0.767, 5.941], [0.179, 10.134, 6.236], [6.008, 0.839, 13.779], [0.671, 2.4, 7.914], [1.009, 8.088, 15.039], [3.73, 6.478, 6.764], [7.495, 7.1, 5.738], [4.56, 0.782, 9.99], [7.357, 3.101, 6.379], [7.678, 6.642, 18.558], [5.043, 5.531, 19.864], [7.336, 7.13, 23.1], [3.659, 10.427, 18.732], [10.397, 7.179, 17.683], [8.484, 1.881, 23.527], [5.173, 6.601, 13.028], [8.81, 3.632, 21.714], [0.552, 1.785, 17.731], [2.524, 6.436, 17.283], [3.234, 5.377, 23.525], [0.837, 3.628, 21.522], [0.798, 8.88, 23.48], [1.461, 8.125, 17.006], [8.778, 8.295, 18.129], [8.486, 8.879, 23.528], [5.345, 3.602, 19.337], [6.085, 3.633, 21.515], [5.9, 7.405, 19.266], [1.449, 3.087, 19.471], [2.889, 1.362, 15.277], [7.337, 3.631, 23.101], [3.24, 8.884, 23.524], [6.044, 8.882, 23.469], [4.676, 8.883, 21.994], [10.415, 9.734, 17.246], [9.928, 8.881, 22.005], [3.239, 1.881, 23.523], [8.904, 2.397, 16.377], [3.556, 3.631, 21.706], [2.244, 1.208, 19.487], [10.411, 4.173, 18.801], [4.707, 8.325, 14.901], [3.56, 7.131, 21.714], [7.75, 8.488, 16.339], [4.676, 1.883, 21.994], [7.34, 0.129, 23.101], [0.795, 1.882, 23.482], [9.927, 1.882, 22.006], [2.089, 3.629, 23.104], [6.796, 0.458, 19.401], [5.442, 4.091, 17.456], [8.809, 7.134, 21.709], [6.039, 5.382, 23.472], [2.089, 7.131, 23.105], [6.086, 7.129, 21.513], [0.838, 7.134, 21.52], [4.803, 0.659, 14.881], [3.559, 0.133, 21.707], [5.663, 0.18, 17.792], [8.634, 0.608, 18.468], [2.094, 0.13, 23.106], [3.085, 10.475, 16.802], [9.042, 2.699, 18.394], [9.919, 8.944, 19.865], [4.867, 1.648, 19.824], [3.155, 3.879, 18.784], [0.792, 5.385, 23.473], [2.944, 3.179, 15.996], [8.482, 5.383, 23.524], [4.673, 5.38, 21.996], [5.891, 9.359, 16.139], [6.043, 1.884, 23.468], [4.653, 9.016, 19.896], [7.209, 2.693, 19.169], [3.593, 4.777, 16.913], [7.26, 9.002, 19.41], [8.812, 0.131, 21.715], [0.838, 0.13, 21.525], [6.087, 0.13, 21.515], [0.451, 0.015, 19.232], [9.923, 5.384, 22.0], [1.178, 6.323, 19.441], [10.173, 0.926, 16.405], [7.289, 5.296, 16.843], [5.275, 7.997, 17.513], [8.602, 3.743, 14.726], [5.483, 4.325, 11.844], [7.051, 3.362, 11.608], [8.181, 6.941, 14.715], [4.827, 5.711, 15.502], [9.122, 0.538, 13.729], [10.178, 1.882, 19.988], [2.004, 9.179, 18.791], [6.657, 1.968, 10.608], [5.693, 3.984, 14.604], [0.827, 0.928, 15.084]]}, "structure_after_r2SCAN": {"cell_angstrom": [10.5, 10.5, 29.0], "elements": "O O O O Si O Si O O O O O Si O O Si Si Si O Si Si O O O Si O Si O O Si O O O Si O O O O O Si Si O O Si O O O O O Si Si O O O O O O Si Si O Si O O O Si Si O O Si O O Si O O Hf Hf O O O O O O O O O Hf Hf O Hf O Hf Hf Hf Hf O O Hf O Hf O O O O O O O O Hf Hf O Hf Hf Hf O O O Hf O O O O O O Hf O Hf O O O O O O Hf Hf O O O Hf O O O O Hf Hf Ag Ti Ag O Ag O Ti Ag O Ag O O O Ag O", "tags": "101100001101111010111001000011101101111100010001011101000000111001010010112112121122211212111222212212111212222211222221211211111212212111122212111111111111111", "positions_angstrom": [[3.328, 8.446, 10.167], [8.443, 6.073, 8.014], [7.672, 4.446, 10.197], [6.258, 2.357, 13.347], [9.724, 2.888, 8.495], [2.887, 0.908, 8.199], [4.263, 3.494, 7.167], [10.034, 6.24, 6.004], [0.787, 9.149, 10.309], [2.543, 10.43, 11.746], [4.219, 4.968, 6.5], [0.2, 6.33, 13.135], [3.45, 1.826, 9.422], [5.473, 6.716, 10.354], [2.718, 6.335, 14.097], [7.697, 0.242, 6.025], [2.059, 1.449, 11.948], [8.454, 5.959, 6.38], [8.35, 5.299, 13.063], [4.278, 6.768, 14.32], [4.897, 5.736, 11.566], [3.634, 6.554, 8.362], [2.22, 6.694, 6.198], [8.567, 2.497, 12.336], [1.938, 1.7, 7.113], [7.77, 4.581, 5.79], [6.352, 8.117, 6.284], [4.83, 7.526, 6.14], [9.369, 6.292, 10.735], [5.895, 0.492, 10.733], [10.428, 4.095, 11.747], [3.028, 2.708, 6.411], [8.914, 8.82, 9.186], [8.809, 5.386, 9.473], [8.655, 2.882, 7.307], [9.512, 2.076, 9.905], [7.034, 10.468, 14.54], [2.743, 1.98, 13.275], [2.423, 2.257, 10.592], [9.897, 2.585, 11.419], [7.491, 9.409, 8.668], [9.236, 10.458, 5.581], [0.541, 7.594, 8.098], [2.167, 9.014, 11.136], [6.641, 9.567, 5.552], [3.904, 3.24, 8.759], [10.012, 4.357, 9.13], [6.684, 9.814, 9.994], [6.643, 8.289, 7.867], [3.911, 6.97, 9.867], [9.708, 5.51, 12.156], [5.674, 0.086, 12.276], [7.672, 0.173, 7.659], [1.928, 8.074, 12.387], [0.144, 10.117, 7.866], [0.609, 8.67, 5.697], [5.844, 3.1, 6.996], [0.024, 8.908, 8.946], [0.727, 7.261, 6.498], [7.322, 1.73, 5.472], [1.438, 7.231, 13.645], [0.424, 1.494, 12.044], [3.351, 5.892, 10.992], [1.306, 0.767, 5.941], [0.179, 10.134, 6.236], [5.904, 0.818, 13.717], [0.671, 2.4, 7.914], [1.032, 8.138, 14.906], [3.73, 6.478, 6.764], [7.495, 7.1, 5.738], [4.515, 0.802, 10.013], [7.357, 3.101, 6.379], [7.496, 6.574, 18.394], [4.852, 5.458, 19.672], [7.121, 7.058, 22.915], [3.468, 10.388, 18.606], [10.198, 7.125, 17.427], [8.268, 1.808, 23.343], [5.14, 6.463, 12.987], [8.595, 3.559, 21.53], [0.374, 1.725, 17.574], [2.352, 6.399, 17.141], [3.018, 5.304, 23.34], [0.621, 3.555, 21.337], [0.582, 8.807, 23.295], [1.319, 8.083, 16.887], [8.589, 8.226, 17.958], [8.27, 8.806, 23.343], [5.144, 3.524, 19.16], [5.869, 3.56, 21.33], [5.718, 7.33, 19.086], [1.246, 3.024, 19.285], [2.748, 1.335, 15.166], [7.121, 3.558, 22.916], [3.024, 8.812, 23.339], [5.828, 8.809, 23.284], [4.46, 8.81, 21.81], [10.23, 9.686, 17.079], [9.712, 8.808, 21.821], [3.023, 1.808, 23.339], [8.754, 2.311, 16.193], [3.34, 3.558, 21.522], [2.036, 1.166, 19.349], [10.203, 4.112, 18.594], [4.568, 8.283, 14.723], [3.344, 7.059, 21.53], [7.57, 8.432, 16.175], [4.46, 1.81, 21.809], [7.124, 0.057, 22.916], [0.579, 1.81, 23.298], [9.712, 1.809, 21.822], [1.874, 3.557, 22.92], [6.603, 0.38, 19.238], [5.25, 3.998, 17.29], [8.593, 7.061, 21.525], [5.823, 5.309, 23.287], [1.874, 7.058, 22.92], [5.87, 7.057, 21.328], [0.622, 7.061, 21.336], [4.673, 0.622, 14.781], [3.343, 0.061, 21.523], [5.472, 0.105, 17.639], [8.44, 0.541, 18.306], [1.878, 0.058, 22.921], [2.902, 10.436, 16.68], [8.827, 2.617, 18.21], [9.723, 8.865, 19.678], [4.655, 1.567, 19.643], [2.957, 3.818, 18.621], [0.576, 5.312, 23.288], [2.743, 3.144, 15.877], [8.266, 5.311, 23.339], [4.457, 5.308, 21.812], [5.723, 9.316, 15.991], [5.828, 1.811, 23.283], [4.461, 8.948, 19.718], [7.006, 2.617, 18.997], [3.403, 4.739, 16.784], [7.067, 8.935, 19.241], [8.596, 0.058, 21.53], [0.622, 0.057, 21.34], [5.871, 0.057, 21.33], [0.252, -0.04, 19.07], [9.708, 5.311, 21.815], [0.609, 6.17, 19.267], [10.04, 0.865, 16.221], [7.048, 5.299, 16.625], [5.112, 7.921, 17.333], [8.497, 3.783, 14.65], [5.403, 4.237, 11.704], [6.995, 3.317, 11.525], [8.024, 6.931, 14.589], [4.736, 5.671, 15.445], [8.966, 0.52, 13.598], [9.966, 1.83, 19.807], [1.814, 9.136, 18.652], [6.689, 1.89, 10.543], [5.588, 3.93, 14.522], [0.712, 0.887, 14.921]]}, "run_times": ["melt and quench of 2 cells with the learned potential PET-MAD, 64 runs (159 atoms): 2,038 to 5,096 s each on 4 vCPUs (AMD EPYC, Intel Xeon).", "r²SCAN relaxation, 122 runs (159 atoms): 91 to 1,051 s each on 16 vCPUs (AMD EPYC, Intel Xeon).", "HSE06 single point, 4 runs (159 atoms): 439 to 852 s each on 16 vCPUs (AMD EPYC, Intel Xeon)."]}